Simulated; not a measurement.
{"material": "amorphous Si₀.₆Al₀.₄O₁.₁N₀.₄₇ on GaN", "family": "amorphous insulators on GaN and silicon carbide", "design": {"channel": "GaN", "host": "Si", "guest": "Al", "share": 0.4, "nitrogen": 0.3}, "what": "one cell of amorphous Si₀.₆Al₀.₄O₁.₁N₀.₄₇", "formula": "Al19N23O52Si29", "method": "Quenched from the melt with the learned potential PET-MAD, which also gave the vibrations, and relaxed with its cell in r²SCAN (our DFT code). The gap with vibrations is from one snapshot, so its difference from the gap at rest is noisy. A gap is at Γ. It passes over one filled level for every 20 anions, and up to as many empty ones that are spread over fewer than ten atoms. The optical permittivity is from r²SCAN in VASP.", "check_against_measurements": {"summary": "Barriers for holes were compared with 18 photoemission values from three groups, mostly of simple oxides on GaN. A change of insulator within one group's values was 0.63 eV off, against 1.03 eV for predicting no change, but among the metal oxides alone it was hardly better than predicting no change. Barriers for electrons failed the same check (1.6 eV off, no better than no change), and oxynitrides, the interface's own dipole and the other properties are unchecked.", "properties": {"barrier for holes": {"bar": "missed, with an error in a change of 0.63 eV, where 0.5 was allowed and predicting no change gives 1.03", "least_change_taken_as_resolved": "0.65 eV"}}, "failed": {"barrier for electrons": "an error in a change of 1.63 eV, against a bar of 0.50 and 1.60 for predicting no change"}}, "known_limit": "Against 12 measured cases on GaN and SiC, ten of this method's conduction edges were within about 0.8 eV, as often high as low. MgO's was about 3 eV too low, and that of an oxide of Al and Ti 1.5 eV too high. So a change in the barrier for electrons between insulators was no better than predicting none.", "caveats": ["By our own rule, a cell is partly crystallised if its cations' strongest Bragg peak is over half a perfect crystal's. Glassy ones have 0.15 to 0.4 of it, and some lie between.", "The hybrid's gaps of these glasses can miss those of real films by about 2 eV either way. Silica's is 9.9 eV against a measured 8.9 (Afanas'ev and Stesmans, 2000), and MgO's barriers on GaN are 2.3 eV for holes and 0.1 for electrons, against a measured 1.2 and 2.8 (Supardan and colleagues, 2019)."], "quench_ps": 13.8, "partly_crystallised": false, "density_g_cm3": 2.61, "optical_permittivity_zz": 2.785, "gap_ev": {"r2scan": 3.601, "hse06": 4.512, "dielectric_dependent_pbe0": 6.239, "dielectric_dependent_pbe0_with_vibrations": 6.258}, "cations": {"Al": {"anions_around": 4.158, "median_bond_angstrom": 1.845}, "Si": {"anions_around": 4.0, "median_bond_angstrom": 1.668}}, "largest_force_left_ev_angstrom": 0.059, "structure_from_learned_potential": {"lattice_angstrom": [[11.679, 0.0, 0.0], [0.0, 11.679, 0.0], [0.0, 0.0, 11.679]], "sites_fractional": [["O", 0.8403, 0.25, 0.1335], ["O", 0.5384, 0.1037, 0.4787], ["N", 0.4693, 0.0245, 0.2933], ["O", 0.9641, 0.7029, 0.135], ["N", 0.8694, 0.2397, 0.5174], ["O", 0.0194, 0.068, 0.9327], ["O", 0.7221, 0.4322, 0.527], ["Si", 0.9881, 0.5858, 0.4799], ["N", 0.5373, 0.766, 0.311], ["O", 0.5518, 0.5254, 0.3557], ["O", 0.7263, 0.1249, 0.6917], ["N", 0.9481, 0.4512, 0.4649], ["N", 0.2876, 0.019, 0.9351], ["N", 0.3269, 0.825, 0.1466], ["Si", 0.4463, 0.503, 0.8924], ["O", 0.0523, 0.0517, 0.4189], ["Si", 0.6413, 0.671, 0.8855], ["Al", 0.9598, 0.6423, 0.7426], ["Si", 0.9515, 0.3866, 0.8316], ["Si", 0.1982, 0.6105, 0.6277], ["O", 0.147, 0.8928, 0.7419], ["Si", 0.3526, 0.3067, 0.5296], ["Si", 0.2327, 0.2745, 0.3621], ["Al", 0.0534, 0.5544, 0.117], ["Si", 0.4619, 0.9475, 0.6207], ["Si", 0.1753, 0.3192, 0.1241], ["Al", 0.465, 0.8758, 0.2144], ["O", 0.107, 0.3273, 0.6239], ["N", 0.6861, 0.992, 0.8854], ["Al", 0.5532, 0.0928, 0.1658], ["Al", 0.4557, 0.2571, 0.7444], ["Al", 0.0628, 0.9511, 0.6401], ["O", 0.1154, 0.875, 0.5154], ["O", 0.3045, 0.5235, 0.6541], ["Si", 0.8552, 0.7501, 0.4765], ["Si", 0.4079, 0.0704, 0.4246], ["Al", 0.2669, 0.8422, 0.4967], ["N", 0.1664, 0.4526, 0.0811], ["O", 0.4677, 0.427, 0.771], ["O", 0.113, 0.6393, 0.7337], ["Si", 0.6012, 0.9057, 0.9741], ["N", 0.6639, 0.1421, 0.267], ["Al", 0.6213, 0.7103, 0.6225], ["N", 0.4985, 0.063, 0.7241], ["Si", 0.8579, 0.3917, 0.0922], ["O", 0.5265, 0.1917, 0.0656], ["Al", 0.1752, 0.5069, 0.9367], ["N", 0.9278, 0.2595, 0.7792], ["O", 0.903, 0.8831, 0.4731], ["N", 0.5341, 0.5855, 0.5978], ["Si", 0.6076, 0.055, 0.3672], ["Si", 0.2667, 0.1592, 0.925], ["O", 0.0077, 0.0262, 0.1448], ["Al", 0.0964, 0.4041, 0.4974], ["Al", 0.7974, 0.8567, 0.893], ["N", 0.3567, 0.9705, 0.5167], ["O", 0.1187, 0.4008, 0.8315], ["N", 0.3312, 0.1943, 0.4348], ["O", 0.8939, 0.1515, 0.303], ["Si", 0.1784, 0.3089, 0.7354], ["O", 0.5727, 0.5882, 0.1437], ["O", 0.1708, 0.1873, 0.8091], ["Al", 0.9961, 0.7495, 0.9848], ["Si", 0.5119, 0.6226, 0.2681], ["O", 0.4747, 0.8913, 0.926], ["O", 0.0576, 0.2723, 0.1746], ["O", 0.9187, 0.5036, 0.7701], ["O", 0.9144, 0.7494, 0.8438], ["Si", 0.6262, 0.4973, 0.0533], ["Al", 0.9766, 0.1774, 0.4298], ["O", 0.3734, 0.8914, 0.725], ["O", 0.9022, 0.8851, 0.0002], ["O", 0.5708, 0.9497, 0.1102], ["O", 0.6741, 0.9375, 0.388], ["O", 0.2663, 0.7415, 0.6239], ["Si", 0.2811, 0.7217, 0.2419], ["O", 0.0978, 0.2714, 0.4002], ["O", 0.0466, 0.8615, 0.2913], ["Al", 0.2679, 0.8704, 0.0029], ["O", 0.9217, 0.6724, 0.5859], ["Si", 0.257, 0.8133, 0.7544], ["N", 0.127, 0.5666, 0.513], ["O", 0.3138, 0.5235, 0.8979], ["Si", 0.8276, 0.3689, 0.4674], ["O", 0.507, 0.6274, 0.8765], ["O", 0.0695, 0.6149, 0.9707], ["O", 0.2653, 0.2966, 0.2331], ["Si", 0.6118, 0.8167, 0.4306], ["N", 0.5178, 0.4159, 0.9884], ["Si", 0.779, 0.2266, 0.2663], ["O", 0.3096, 0.2815, 0.669], ["N", 0.716, 0.7287, 0.4876], ["Al", 0.4075, 0.9901, 0.8408], ["N", 0.9441, 0.6808, 0.3766], ["O", 0.7217, 0.4141, 0.1061], ["Si", 0.0184, 0.7294, 0.2602], ["O", 0.7779, 0.3448, 0.3336], ["O", 0.2735, 0.7756, 0.3694], ["N", 0.6781, 0.7842, 0.9678], ["O", 0.1074, 0.8621, 0.013], ["N", 0.9732, 0.0617, 0.6748], ["O", 0.5905, 0.2266, 0.8431], ["O", 0.2114, 0.2227, 0.0319], ["O", 0.2738, 0.7728, 0.8821], ["Si", 0.0247, 0.9202, 0.4134], ["Al", 0.9677, 0.1622, 0.1703], ["Si", 0.6372, 0.0926, 0.7874], ["Al", 0.0172, 0.1354, 0.8044], ["O", 0.6869, 0.705, 0.7576], ["Al", 0.8619, 0.1779, 0.6578], ["O", 0.9147, 0.39, 0.966], ["N", 0.4757, 0.369, 0.5629], ["Si", 0.4425, 0.4923, 0.6458], ["O", 0.2587, 0.3848, 0.4544], ["O", 0.9331, 0.4777, 0.1656], ["O", 0.6975, 0.5601, 0.9496], ["Si", 0.5046, 0.2708, 0.9582], ["Al", 0.5884, 0.4798, 0.4909], ["O", 0.1437, 0.6626, 0.2286], ["N", 0.3823, 0.2383, 0.8838], ["Si", 0.0132, 0.9682, 0.0227], ["N", 0.5492, 0.8453, 0.5675], ["O", 0.3722, 0.6161, 0.2442]]}, "structure_after_r2scan": {"lattice_angstrom": [[11.626, -0.025, 0.146], [-0.025, 11.596, -0.086], [0.146, -0.086, 11.714]], "sites_fractional": [["O", 0.8401, 0.2509, 0.1342], ["O", 0.5363, 0.1041, 0.4786], ["N", 0.4695, 0.0228, 0.2939], ["O", 0.9658, 0.7051, 0.1376], ["N", 0.8691, 0.2385, 0.5192], ["O", 0.0164, 0.0711, 0.9388], ["O", 0.721, 0.4351, 0.5299], ["Si", 0.9905, 0.586, 0.4808], ["N", 0.54, 0.7673, 0.3095], ["O", 0.5571, 0.5272, 0.3526], ["O", 0.7243, 0.1278, 0.6898], ["N", 0.9494, 0.4505, 0.4685], ["N", 0.2859, 0.0177, 0.9362], ["N", 0.3305, 0.8221, 0.1448], ["Si", 0.4477, 0.5018, 0.8888], ["O", 0.0533, 0.0533, 0.4215], ["Si", 0.6447, 0.6708, 0.8815], ["Al", 0.9577, 0.6425, 0.7419], ["Si", 0.952, 0.3865, 0.8318], ["Si", 0.199, 0.6091, 0.6272], ["O", 0.1469, 0.8914, 0.7451], ["Si", 0.3534, 0.307, 0.5272], ["Si", 0.2344, 0.2753, 0.3605], ["Al", 0.0517, 0.555, 0.1161], ["Si", 0.4609, 0.9496, 0.6197], ["Si", 0.1738, 0.3211, 0.1259], ["Al", 0.4675, 0.8741, 0.2127], ["O", 0.1096, 0.3238, 0.623], ["N", 0.6881, 0.9933, 0.8832], ["Al", 0.5504, 0.095, 0.166], ["Al", 0.4546, 0.2493, 0.7458], ["Al", 0.06, 0.9453, 0.6468], ["O", 0.1138, 0.8745, 0.5183], ["O", 0.3028, 0.5206, 0.6551], ["Si", 0.8555, 0.7495, 0.4774], ["Si", 0.4064, 0.069, 0.4252], ["Al", 0.2665, 0.8407, 0.4982], ["N", 0.1665, 0.4537, 0.0805], ["O", 0.4689, 0.4233, 0.7668], ["O", 0.1112, 0.6401, 0.7324], ["Si", 0.6016, 0.9066, 0.9714], ["N", 0.6614, 0.1446, 0.2656], ["Al", 0.6209, 0.7118, 0.6212], ["N", 0.4974, 0.0671, 0.7246], ["Si", 0.8559, 0.393, 0.0923], ["O", 0.5189, 0.1929, 0.0676], ["Al", 0.1756, 0.5054, 0.9364], ["N", 0.9282, 0.2579, 0.7799], ["O", 0.9017, 0.8836, 0.4752], ["N", 0.5315, 0.5881, 0.5966], ["Si", 0.6071, 0.0554, 0.3652], ["Si", 0.2621, 0.1579, 0.9256], ["O", 0.0136, 0.0266, 0.1485], ["Al", 0.0973, 0.4029, 0.4995], ["Al", 0.8013, 0.8599, 0.8936], ["N", 0.3548, 0.9714, 0.5198], ["O", 0.1186, 0.3995, 0.8304], ["N", 0.3308, 0.194, 0.4314], ["O", 0.8918, 0.1504, 0.3019], ["Si", 0.1777, 0.3044, 0.7343], ["O", 0.5739, 0.5914, 0.1402], ["O", 0.1689, 0.1834, 0.8082], ["Al", 0.9955, 0.7488, 0.9859], ["Si", 0.5144, 0.6232, 0.2672], ["O", 0.4753, 0.8924, 0.9239], ["O", 0.0549, 0.2773, 0.1811], ["O", 0.9184, 0.5027, 0.7705], ["O", 0.9155, 0.7511, 0.8449], ["Si", 0.6262, 0.4985, 0.0489], ["Al", 0.9759, 0.1785, 0.4256], ["O", 0.3738, 0.8922, 0.7254], ["O", 0.9018, 0.8861, 0.0043], ["O", 0.5704, 0.9514, 0.1077], ["O", 0.6763, 0.9396, 0.3859], ["O", 0.2683, 0.7407, 0.6236], ["Si", 0.2831, 0.7209, 0.2417], ["O", 0.0984, 0.2723, 0.3989], ["O", 0.0499, 0.8628, 0.2939], ["Al", 0.2705, 0.8677, 0.0032], ["O", 0.9207, 0.6738, 0.587], ["Si", 0.2575, 0.8123, 0.7551], ["N", 0.1295, 0.5669, 0.5122], ["O", 0.3147, 0.523, 0.895], ["Si", 0.8275, 0.3687, 0.4717], ["O", 0.5099, 0.6267, 0.874], ["O", 0.0681, 0.6136, 0.9702], ["O", 0.266, 0.2981, 0.2308], ["Si", 0.6137, 0.8177, 0.4291], ["N", 0.5168, 0.4172, 0.9855], ["Si", 0.7787, 0.2277, 0.2673], ["O", 0.3119, 0.2776, 0.6678], ["N", 0.7158, 0.7284, 0.4849], ["Al", 0.4077, 0.9906, 0.8416], ["N", 0.9477, 0.6798, 0.3783], ["O", 0.7186, 0.4137, 0.1025], ["Si", 0.021, 0.7303, 0.2614], ["O", 0.7795, 0.3453, 0.3376], ["O", 0.2735, 0.7785, 0.3683], ["N", 0.6791, 0.7851, 0.9648], ["O", 0.1082, 0.861, 0.0128], ["N", 0.9656, 0.0528, 0.6832], ["O", 0.5889, 0.2252, 0.8471], ["O", 0.2026, 0.22, 0.0331], ["O", 0.2748, 0.7697, 0.8805], ["Si", 0.0256, 0.9209, 0.4171], ["Al", 0.9686, 0.1635, 0.1687], ["Si", 0.6381, 0.0938, 0.7887], ["Al", 0.0124, 0.1319, 0.8083], ["O", 0.6905, 0.7043, 0.7529], ["Al", 0.8633, 0.1755, 0.6591], ["O", 0.9162, 0.3911, 0.9669], ["N", 0.4756, 0.3722, 0.5542], ["Si", 0.4422, 0.4909, 0.644], ["O", 0.2603, 0.3854, 0.4539], ["O", 0.9289, 0.4807, 0.1664], ["O", 0.7004, 0.5597, 0.9448], ["Si", 0.5001, 0.2709, 0.96], ["Al", 0.5892, 0.4828, 0.4877], ["O", 0.1458, 0.6627, 0.2277], ["N", 0.3781, 0.2395, 0.8858], ["Si", 0.0148, 0.9683, 0.0258], ["N", 0.5501, 0.8477, 0.5665], ["O", 0.3739, 0.6146, 0.2467]]}, "run_times": ["r²SCAN and HSE06 on the channel's crystal in our DFT code (4 atoms): 11 s on 16 vCPUs (Intel Xeon).", "melt, quench and vibrations of the glass with PET-MAD, 6 runs (123 atoms): 1,863 to 3,898 s each on 4 vCPUs (AMD EPYC).", "r²SCAN relaxation of the glass in our DFT code, 6 runs (123 atoms): 107 to 436 s each on 16 vCPUs (AMD EPYC, Intel Xeon).", "levels of the glass in our DFT code, once with HSE06 and twice with dielectric-dependent PBE0, 6 runs (123 atoms): 166 to 406 s each on 16 vCPUs (AMD EPYC, Intel Xeon).", "melt and quench of the insulator on the channel with PET-MAD, 10 runs (304 atoms): 1,419 to 1,683 s each on 16 vCPUs (AMD EPYC).", "r²SCAN relaxation of the stack in our DFT code, 10 runs (394 atoms): 332 to 1,007 s each on 16 vCPUs (Intel Xeon)."]}